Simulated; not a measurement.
{"formula": "C13H16N2O2S", "space_group": "P-1", "property": "band gap under pressure", "method": {"name": "r²SCAN+rVV10, from cells of slightly less and more volume with the shape and atoms relaxed, at 0 K", "program": "dft", "known_error": "In our tests of r²SCAN on nine mostly stiff crystals without moments, the gap's dE/d ln V was on average 1.0 eV from the measured one and its dE/dP 7 meV per GPa, though a soft crystal's error per GPa can be many times that."}, "notes": ["Its molecules, chains or layers are only weakly bound to one another, so the modulus, and any slope per GPa, is rough.", "The remaining notes are on the crystal's structure and ground state.", "In a crystal of molecules, the gap in r²SCAN+rVV10 was typically 35 to 45% narrower than by G₀W₀ in our tests."], "caution": "Some of these results are doubtful; see the notes after them.", "structure": {"cell": {"a": 7.401, "b": 9.565, "c": 10.323, "alpha": 64.96, "beta": 77.52, "gamma": 69.23}, "sites": [["C", "2i", 0.0631, 0.1573, 0.3618], ["C", "2i", 0.0726, 0.3266, 0.2784], ["C", "2i", 0.1832, 0.3659, 0.1373], ["C", "2i", 0.1904, 0.5249, 0.0591], ["C", "2i", 0.1908, -0.0005, 0.8702], ["C", "2i", 0.2218, 0.2364, 0.6485], ["C", "2i", 0.2791, 0.2501, 0.0771], ["C", "2i", 0.2916, 0.5643, 0.9267], ["C", "2i", 0.3001, 0.0542, 0.7236], ["C", "2i", 0.3326, 0.3073, 0.5103], ["C", "2i", 0.3736, 0.5751, 0.3423], ["C", "2i", 0.3831, 0.2879, 0.9444], ["C", "2i", 0.3916, 0.4464, 0.8683], ["H", "2i", 0.0139, 0.113, 0.2979], ["H", "2i", 0.0351, 0.8457, 0.5426], ["H", "2i", 0.0378, 0.0232, 0.8599], ["H", "2i", 0.0708, 0.2701, 0.6248], ["H", "2i", 0.1154, 0.6159, 0.1045], ["H", "2i", 0.2078, 0.0759, 0.3929], ["H", "2i", 0.1961, 0.0657, 0.9328], ["H", "2i", 0.2002, 0.5279, 0.5285], ["H", "2i", 0.2155, 0.297, 0.7192], ["H", "2i", 0.2515, 0.8715, 0.9338], ["H", "2i", 0.2734, 0.1268, 0.1342], ["H", "2i", 0.2893, -0.0063, 0.6576], ["H", "2i", 0.2992, 0.6868, 0.8664], ["H", "2i", 0.4548, 0.0219, 0.7347], ["H", "2i", 0.4588, 0.1965, 0.9003], ["H", "2i", 0.4776, 0.6244, 0.6927], ["O", "2i", 0.0097, 0.5676, 0.6725], ["O", "2i", 0.4402, 0.2279, 0.4409], ["N", "2i", 0.2994, 0.4722, 0.4658], ["N", "2i", 0.4925, 0.502, 0.736], ["S", "2i", 0.2926, 0.7729, 0.3084]], "relaxed_in": "r²SCAN+rVV10", "starting_structure": "a measured one from the Crystallography Open Database"}, "values": {"gap_slope_with_pressure_meV_per_GPa": -19.3, "gap_slope_with_log_volume_eV": 0.22, "least_direct_gap_slope_with_log_volume_eV": 0.21, "hydrostatic_bulk_modulus_GPa": 11.3}, "ground_state": {"method": "r²SCAN+rVV10", "program": "dft", "energy_above_hull_meV_per_atom": 148, "band_gap_eV": 2.48, "magnetic_order": "none"}, "notes_on_the_results": {"notes": ["With 2% less and more volume (steps of 0.02 in ln V), and the shape and atoms relaxed, the pressure changes by +0.25 and −0.21 GPa, which is a bulk modulus of 11.3 GPa. Each 1% of volume changes a by 0.40%, b by 0.43% and c by 0.23%, and the angles too.", "The r²SCAN+rVV10 gap changes by −5 meV when squeezed and by +4 meV when stretched, so dE/d ln V is 0.22 eV and dE/dP is −19.3 meV per GPa.", "The least direct gap changes by −4 meV when squeezed and by +5 meV when stretched, so its dE/d ln V is 0.21 eV and its dE/dP is −18.3 meV per GPa.", "A slope of under 1 eV in the volume is within the method's error, so even its sign is unsure."]}, "run_times": {"this_property": ["r²SCAN+rVV10 relaxation in a fixed cell, 11 runs (68 atoms, 72 k-points): from 34 s (5 steps) to 3.1 min (11 steps) on 16 vCPUs, summing to 22 min.", "r²SCAN+rVV10 single point with band energies, 3 runs (68 atoms, 18 k-points, bands at 65 k-points): 22 to 30 s each on 16 vCPUs (Intel Xeon), summing to 79 s.", "Together these used 6.2 vCPU-hours."]}}